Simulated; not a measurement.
{"formula": "Sr3LaAl3TaO12", "space_group": "Amm2", "property": "lattice thermal conductivity", "of": {"temperature_K": 300}, "method": {"name": "harmonic phonons by finite displacements in r²SCAN", "program": "Our DFT code for the forces and phonopy 4.13 for the interpolation, with our own scripts for the force constants and sums", "known_error": "In our tests of r²SCAN, 11 of 136 crystals with a measured structure had an imaginary mode, and in 7 crystals whose lowest mode was at 20i to 73i cm⁻¹, VASP's lay within 9 cm⁻¹ of it."}, "notes": ["The electrons are smeared by 0.15 eV, which weakens any anomaly that comes from the Fermi surface.", "The k-points can move a metal's low modes far: in our tests a denser mesh raised one by half in one metal, and made a large imaginary one real in another.", "The spectrum is that of this magnetic state, and weak moments that the real metal lacks could hide an instability.", "Wavevectors q are in the reciprocal axes of the conventional cell.", "The values leave out spin–orbit coupling.", "The remaining notes are on the crystal's structure and ground state.", "Without a U, r²SCAN can turn an insulating oxide or halide with moments into a metal.", "r²SCAN can give a metal moments that are too large, or that the real one lacks, and can choose the wrong order."], "caution": "Some of these results are doubtful; see the notes after them.", "structure": {"cell": {"a": 3.886, "b": 10.851, "c": 10.89}, "sites": [["Sr", "2a", 0, 0, 0], ["Sr", "4d", 0, 0.2394, 0.2357], ["La", "2a", 0, 0, 0.4726], ["Al", "2b", 0.5, 0, 0.234], ["Al", "4e", 0.5, 0.2496, 0.9874], ["Ta", "2b", 0.5, 0, 0.7397], ["O", "2a", 0, 0, 0.2405], ["O", "2a", 0, 0, 0.7337], ["O", "4d", 0, 0.2445, 0.4859], ["O", "4e", 0.5, 0.1212, 0.3645], ["O", "4e", 0.5, 0.1243, 0.6076], ["O", "4e", 0.5, 0.1258, 0.1119], ["O", "4e", 0.5, 0.1282, 0.8633]], "relaxed_in": "r²SCAN", "starting_structure": "a calculated one from the Materials Project"}, "values": {"conductivity_W_per_m_K": null}, "ground_state": {"method": "r²SCAN", "program": "our DFT code", "energy_above_hull_meV_per_atom": 55, "magnetic_order": "ferromagnetic", "kind_of_order_is_decided_in_this_method": false}, "notes_on_the_results": {"notes": ["No conductivity was calculated, since the Boltzmann equation needs every phonon to be real.", "The imaginary modes weren't calculated again with more k-points, although too few can make one where the bands are steep.", "There are imaginary modes at 2 of the 6 wavevectors that were calculated. The lowest calculated mode is 88i cm⁻¹ at q = (1/2, 0, 0). It has 99% of its kinetic energy on O. O moves furthest. So in r²SCAN the crystal would distort at 0 K, but that functional can invent such a mode in a magnetic metal. In our test it gave a stable ferromagnet (hcp Co) a mode of about 250i cm⁻¹ in two codes, where PBEsol has a real one at 266 cm⁻¹.", "The remaining notes are on the crystal's structure and ground state.", "Another structure of this formula, one from the Materials Project in space group Cmmm, lies 14 meV per atom below the crystal.", "The magnetic order is undecided, since the lowest states are too close to rank with confidence.", "The ground state's Fermi level lies about 0.4 eV below a gap of about 3.2 eV, with 1 hole between them for every 20 atoms. A functional without exact exchange, or a high symmetry, can spread out a carrier that the real crystal traps."]}, "run_times": {"this_property": ["Our DFT code, r²SCAN single point, 172 runs (spin-polarised): from 21 s (20 atoms, 192 k-points) to 4.2 min (40 atoms, 96 k-points) on 16 vCPUs, summing to 3.5 h.", "phonopy, phonon spectrum and thermal properties from given force constants (20 atoms): 2 s on 4 vCPUs (AMD EPYC).", "phonopy, phonon density of states from given force constants (20 atoms): 2 s on 4 vCPUs (AMD EPYC).", "Together these used 56 vCPU-hours."]}}